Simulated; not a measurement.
{"formula": "CoBr2", "space_group": "P-3m1", "property": "the band gap in LAK, TASK, mTASK or HLE17, semilocal stand-ins for a hybrid", "method": {"name": "a meta-GGA made for gaps, starting from the crystal as relaxed in r²SCAN+U+rVV10 (U = 2.3 eV on Co)", "program": "VASP 6.6.1", "settings": {"functional": "HLE17"}, "run_in": "HLE17", "in_general": "Each meta-GGA is self-consistent on the ground state's structure and magnetic order, without spin–orbit coupling. Against measured gaps, our mean signed errors for s–p semiconductors and for insulators over 4.5 eV were: TASK +0.1 and −0.5 eV, mTASK +0.4 and +0.5, LAK −0.2 and −2.4, HLE17 −0.3 and −1.7, and r²SCAN −0.6 and −2.5. All were low for oxides with empty d shells, and TASK averaged −0.7 in oxides and fluorides. VASP gives the levels, and our own scripts find the band edges. Any check in GPAW calls Libxc through a wrapper of our own for LAK and HLE17, and makes some of its PAW files afresh.", "caveats": ["HLE17's authors scaled its exchange and correlation empirically, partly to match semiconductors' measured band gaps, and this crystal may have been among those used."]}, "structure": {"cell": {"a": 3.745, "c": 6.101}, "sites": [["Co", "1a", 0, 0, 0], ["Br", "2d", "1/3", "2/3", 0.2356]], "relaxed_in": "r²SCAN+U+rVV10 (U = 2.3 eV on Co)", "starting_structure": "a calculated one from the Materials Project"}, "values": {"band_gap_in_HLE17_in_eV": 1.83, "excess_of_the_least_direct_gap_over_the_band_gap_in_HLE17_in_eV": 0.08}, "notes_on_the_results": {"notes": ["Band gap in HLE17, by VASP, on the structure and in the magnetic order that r²SCAN+U+rVV10 gave: 1.83 eV, indirect. The least direct gap is 1.91 eV. That is in the zone of the magnetic cell, which is twice as large as the crystal's primitive cell and folds its bands. It has no U, but was started by a run in r²SCAN with one, in the ground state's filling of the d orbitals, and kept that filling.", "Band gap in r²SCAN+U+rVV10 itself, by our DFT code in the ground state: 2.66 eV, direct.", "Moments within atomic spheres in HLE17: Co 2.60 μB (r²SCAN+U+rVV10 has 2.66)."]}, "run_times": {"this_calculation": ["VASP, HLE17 ground state and band-edge search, including its r²SCAN+U start (6 atoms, 72 k-points, spin-polarised): 3.8 min on 16 vCPUs (AMD EPYC)."]}}